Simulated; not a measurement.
{"formula": "Sc5Rh2In4", "space_group": "Pbam", "property": "surface energy and work function", "of": {"face": "(1 1 0)", "terminations": ["Rh, with Sc at 0.15 Å beneath it as cut", "In, with In at 0.09 Å and In at 1.04 Å beneath it as cut"]}, "method": {"name": "r²SCAN on a slab", "program": "dft", "known_error": "In our r²SCAN tests, work functions were 0.2 eV too low on average and up to 0.7 (37 faces of 16 crystals), and five elements' mean surface energies within 21% of measurement; compounds' are untested."}, "notes": ["The surface stress is rough: in our test on one face of a metal, it went from 0.8 to 1.9 N/m with the mesh and the thickness.", "The slab's two sides differ, so its energy and stress are their means, and any pair of numbers is in the order of the terminations.", "The slab is bare and stoichiometric. A learned potential (PET-OMat) chose its cut and starting positions, from which r²SCAN relaxed it, with its middle held. A reconstruction may have been missed, and no other thickness was tried."], "structure": {"cell": {"a": 7.665, "b": 17.56, "c": 3.345}, "sites": [["Sc", "2a", 0, 0, 0], ["Sc", "4g", 0.1241, 0.4138, 0], ["Sc", "4g", 0.2436, 0.7212, 0], ["Rh", "4h", 0.0381, 0.306, 0.5], ["In", "4h", 0.0678, 0.8504, 0.5], ["In", "4h", 0.2033, 0.5672, 0.5]], "relaxed_in": "r²SCAN", "starting_structure": "a calculated one from the Materials Project", "slab": {"atoms": 44, "thickness_A": 14.1, "surface_cell": {"a": 3.35, "b": 19.16, "gamma": 90.0}}}, "values": {"mean_surface_energy_J_per_m2": 1.41, "work_function_eV": [3.75, 4.27], "mean_tensile_surface_stress_averaged_over_directions_N_per_m": 1.0, "outer_atoms_move_out_from_slab_middle_A": [{"Rh": -0.2}, {"In": -0.07}]}, "ground_state": {"method": "r²SCAN", "program": "dft", "energy_above_hull_meV_per_atom": 0, "magnetic_order": "none"}, "notes_on_the_results": {"notes": ["The cut breaks 21.8 Sc–In (3.03 to 3.25 Å), 7.8 Rh–In (2.86 to 3.12 Å), 6.2 Sc–Rh (2.77 to 2.80 Å), 4.7 Sc–Sc (3.25 to 3.53 Å) and 1.6 In–In (3.15 Å) bonds per nm², for the two new faces together.", "Another cut of this face gives 1.38 J/m², as the mean of its two sides."]}, "run_times": {"this_property": ["The learned potential PET-OMat, first guess at the structure, which DFT may not use (22 atoms): 15 s on 4 vCPUs (AMD EPYC).", "The learned potential PET-OMat, screening and relaxations of candidate slabs, 3 runs (at most 112 atoms): from 36 s (1 face) to 3.4 min (14 faces) on 16 vCPUs, summing to 5.2 min.", "r²SCAN relaxation in a fixed cell, 5 runs (cell with vacuum): from 39 s (44 atoms, 33 k-points, 6 steps) to 2.4 min (44 atoms, 33 k-points, 5 steps) on 16 vCPUs, summing to 7.8 min.", "r²SCAN single point, 3 runs: from 1.8 min (22 atoms, 612 k-points) to 8.3 min (44 atoms, 68 k-points, cell with vacuum) on 4 vCPUs (Intel Xeon), summing to 15 min.", "r²SCAN single point, 4 runs (cell with vacuum): from 48 s (22 atoms, 136 k-points) to 1.8 min (44 atoms, 51 k-points) on 16 vCPUs, summing to 5.3 min.", "r²SCAN single point (22 atoms, 544 k-points): 4 s on one H100 GPU.", "r²SCAN single point (44 atoms, 272 k-points): 81 s on 16 vCPUs (AMD EPYC).", "Together these used 6.3 vCPU-hours and 4 s of an H100.", "These runs were for 5 cuts of its faces together."]}}